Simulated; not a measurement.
{"formula": "In2Te5", "space_group": "I4/m", "property": "effective masses", "method": {"name": "r²SCAN+rVV10 without spin–orbit coupling or phonons, as the bare bands' conductivity masses, averaged over each edge's carriers at 300 K", "program": "The DFT code and BoltzTraP2 26.3.1", "known_error": "In our tests against HSE06 with spin–orbit coupling, r²SCAN's mean masses were 8% off for the electrons of 12 semiconductors and 13% off for the holes of nine, which were mostly too light."}, "notes": ["A carrier's mass is the harmonic mean over directions.", "The distance to the next band is the least at one k-point, among the states within 0.1 eV of the edge.", "Spin–orbit coupling on its heavy atoms can change the masses markedly.", "Coordinates of k are in the reciprocal axes of the conventional cell.", "The remaining notes are on the crystal's structure and ground state.", "The gap in r²SCAN+rVV10 is typically 20 to 30% too narrow, by our tests."], "structure": {"cell": {"a": 8.105, "c": 7.352}, "sites": [["In", "4d", 0, 0.5, 0.25], ["Te", "2a", 0, 0, 0], ["Te", "8h", 0.1947, 0.3201, 0]], "relaxed_in": "r²SCAN+rVV10", "starting_structure": "a calculated one from the Alexandria database"}, "values": {"electron_mass_mₑ": 0.33, "electron_masses_by_direction_mₑ": {"in the ab plane": 0.66, "along c": 0.16}, "electron_density_of_states_mass_mₑ": 0.74, "effective_density_of_conduction_states_at_300_K_per_cm3": 1.6e+19, "conduction_bottom_at": "near k = (0.04, 0, 0.53)", "distance_to_the_next_conduction_band_eV": 0.55, "hole_mass_mₑ": 0.48, "hole_masses_by_direction_mₑ": {"in the ab plane": 0.34, "along c": 2.9}, "hole_density_of_states_mass_mₑ": 2.0, "effective_density_of_valence_states_at_300_K_per_cm3": 7.1e+19, "valence_top_at": "near k = (0.5, 0.5, 0.25)", "distance_to_the_next_valence_band_eV": 0.23}, "ground_state": {"method": "r²SCAN+rVV10", "program": "dft", "energy_above_hull_meV_per_atom": 0, "magnetic_order": "none"}, "run_times": {"this_property": ["r²SCAN+rVV10 single point with band energies, 2 runs (7 atoms, 45 k-points): 9 s (bands at 1 k-point) and 14 s (bands at 36 k-points) on 4 vCPUs (AMD EPYC).", "r²SCAN+rVV10 single point with band energies, 5 runs (7 atoms, 45 k-points): from 11 s (bands at 260 k-points) to 31 s (bands at 320 k-points) on 16 vCPUs (AMD EPYC), summing to 79 s.", "BoltzTraP2, band interpolation and Boltzmann transport (7 atoms, 5 bands, 750 irreducible k-points): 19 s on 4 vCPUs (Intel Xeon).", "Together these used 24 vCPU-minutes."]}}